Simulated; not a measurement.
{"formula": "Ba2F5", "space_group": "Ibam", "property": "electric field gradients and quadrupole couplings", "method": {"name": "r²SCAN", "program": "dft", "known_error": "In our tests on 74 crystals, none a known magnet or with a U, 83 quadrupole couplings lay typically 10% from the measured ones, but small ones can be far off, and in four salts with nearly degenerate d orbitals Fe's Mössbauer splittings were mostly 1.6 to 3 times too large."}, "notes": ["The gradients are for atoms at rest. Vzz is the tensor's principal value of largest size. A coupling is the size of eQVzz/h, for the isotope's tabulated quadrupole moment Q (Stone, IAEA, INDC(NDS)-0833, 2021). A site's number counts its element's sites in the structure's order.", "The gradients are those of the magnetic state, whose order, uneven filling of the orbitals or slight distortion can give a site a gradient or an asymmetry that the structure's symmetry forbids. Where it makes a site's atoms differ, the largest is given. An NQR line leaves out the hyperfine field of that order, which would split it.", "The remaining notes are on the crystal's structure and ground state.", "Without a U, r²SCAN can turn an insulating oxide or halide with moments into a metal.", "r²SCAN can give a metal moments that are too large, or that the real one lacks, and can choose the wrong order."], "caution": "Some of these results are doubtful; see the notes after them.", "structure": {"cell": {"a": 6.994, "b": 13.759, "c": 4.93}, "sites": [["Ba", "8j", 0.231, 0.3824, 0], ["F", "4a", 0, 0, 0.25], ["F", "8g", 0, 0.2369, 0.25], ["F", "8j", 0.1428, 0.5748, 0]], "relaxed_in": "r²SCAN", "starting_structure": "a calculated one from the Alexandria database"}, "values": {"sites": {"Ba": {"Vzz_1e21_V_per_m2": 4.58, "asymmetry": 0.42, "Vzz_axis": "at 82° to its shortest bond (to F)", "isotope": "137Ba", "quadrupole_coupling_size_MHz": 26.2, "highest_NQR_line_MHz": 13.5}, "F1": {"Vzz_1e21_V_per_m2": 16.0, "asymmetry": 0.02}, "F2": {"Vzz_1e21_V_per_m2": 15.3, "asymmetry": 0.05}, "F3": {"Vzz_1e21_V_per_m2": 0.74, "asymmetry": 0.81}}}, "ground_state": {"method": "r²SCAN", "program": "dft", "energy_above_hull_meV_per_atom": 19, "magnetic_order": "ferromagnetic", "kind_of_order_is_decided_in_this_method": false}, "notes_on_the_results": {"notes": ["At F1, F2 and F3, a coarser mesh of k-points may change the gradient by up to a quarter, or by 0.04 × 10²¹ V/m² where it is small.", "Where the asymmetry is near 1, Vzz's sign and axis say little.", "The remaining notes are on the crystal's structure and ground state.", "The magnetic order is undecided, since the lowest states are too close to rank with confidence."]}, "run_times": {"this_property": ["r²SCAN single point with electric field gradients, 2 runs (14 atoms, spin-polarised): 21 s (360 k-points) and 52 s (960 k-points) on 16 vCPUs (AMD EPYC)."]}}